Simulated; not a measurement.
{"series": "A molecule parts over two of the surface's atoms (the proton's relay: none; the surface: amorphous InGaZnO₄ with 6.9 OH per nm²; the atoms to which its halves are drawn: Zn and O)", "what_changes": "the etchant", "about": "These values are gathered from the members' own records, and the series may have further members that aren't given here. A pair of members is compared in the methods that have both. The methods disagree on it if two put it in opposite orders, each by more than any stated margin, and it's otherwise too close to tell if one is within that margin. Signs are counted likewise. A percentage is null where the mean size is within the margin. Agreement between methods doesn't show that they're right.", "quantities": [{"quantity": "the largest rise on the whole way from the reactants to the products, any desorption included, in eV"}, {"quantity": "the reaction energy, in eV", "methods_and_checks": ["Plane-wave PAW DFT on slabs in the DFT code, with no zero-point terms. A learned potential proposed the structures, r²SCAN+rVV10 converged them, and any other method is a single point on those. This sort of step hasn't been checked against measurements. Where 17 saddles from the same search were set against experiments, mostly for small molecules on silicon and metals, r²SCAN+rVV10's energy from the gas was off by 0.38 eV on average (70% of their mean size), and too low in 16. RPBE has no dispersion term, so can put a state that dispersion binds, as it does a large adsorbed molecule, far too high. The methods' agreement is therefore also counted without it."], "agreement": {"margin": 0.03, "all methods but RPBE": {"on_each_pair's_order": {"agree": 3, "disagree": 0}}, "all methods": {"on_each_pair's_order": {"agree": 3, "disagree": 0}}, "HSE06-D3(BJ) against r²SCAN+rVV10": {"on_each_pair's_order": {"agree": 3, "disagree": 0}, "mean_difference": -0.0467, "mean_absolute_difference_as_percent_of_the_mean_size": 8.5}, "rev-vdW-DF2 against r²SCAN+rVV10": {"on_each_pair's_order": {"agree": 3, "disagree": 0}, "mean_difference": 0.173, "mean_absolute_difference_as_percent_of_the_mean_size": 10.5}, "ωB97M-V against r²SCAN+rVV10": {"on_each_pair's_order": {"agree": 3, "disagree": 0}, "mean_difference": 0.00667, "mean_absolute_difference_as_percent_of_the_mean_size": 2.8}, "RPBE against r²SCAN+rVV10": {"on_each_pair's_order": {"agree": 3, "disagree": 0}, "mean_difference": 0.473, "mean_absolute_difference_as_percent_of_the_mean_size": 28.6}}}]}